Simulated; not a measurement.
{"formula": "Cu2ZnZrS4", "space_group": "I-42m", "property": "relaxed structure and formation energy", "method": {"name": "r²SCAN", "program": "dft", "known_error": "On compounds other than oxides and halides in our tests, it missed measured formation enthalpies by 0.06 eV per atom and volumes by 1.6% on average. Its competing phases and elements may have used one too. Put on one zero, their energies agreed within 0.13 meV per atom in nine of ten, but about one magnetic run in fifty ended in another state."}, "notes": ["A learned potential took the relaxation's first steps, and DFT finished it. No distortion of lower symmetry was looked for, except any that an order of spins or orbitals brings, so the crystal may be unstable against one.", "The hull is built from a list of measured and predicted phases of these elements, in the same method. Most of those were relaxed by a learned potential and then loosely by DFT, which in a few left the potential's cell as it was.", "In our tests the cohesive energies of 22 transition metals missed by 0.4 eV per atom on average, and a compound carries its elements' errors in proportion.", "Our list of phases has no other structure of this formula, so none was compared.", "r²SCAN puts Cu's and Ag's filled d levels too high, so such a compound's gap is typically 0.6 to 1.1 eV too narrow, and can close."], "structure": {"cell": {"a": 5.475, "c": 10.6}, "sites": [["Cu", "4d", 0, 0.5, 0.25], ["Zn", "2a", 0, 0, 0], ["Zr", "2b", 0, 0, 0.5], ["S", "8i", 0.2421, 0.2421, 0.1317]], "relaxed_in": "r²SCAN", "before_relaxation": {"source": "a calculated one from the Alexandria database", "space_group": "I-42m", "cell": {"a": 5.511, "c": 10.706}, "sites": [["Cu", "4d", 0, 0.5, 0.25], ["Zn", "2a", 0, 0, 0], ["Zr", "2b", 0, 0, 0.5], ["S", "8i", 0.243, 0.243, 0.1319]]}}, "values": {"formation_energy_eV_per_atom": -0.951, "energy_above_hull_meV_per_atom": 68, "cohesive_energy_eV_per_atom": 4.3, "band_gap_eV": 1.27, "gap_is_direct": true, "least_direct_gap_eV": 1.27, "density_g_per_cm3": 4.31, "volume_Å3_per_atom": 19.86, "magnetic_order": "none", "dimensions_of_bonding": 3, "is_polar": false, "nearest_neighbours_Å": {"Cu–S": 2.31, "Zn–S": 2.34, "Zr–S": 2.44}, "neighbours": {"Cu": "4 S at 2.31 Å [CuS₄ tetrahedron, angles 107 to 114°]", "Zn": "4 S at 2.34 Å [ZnS₄ tetrahedron]", "Zr": "4 S at 2.44 Å [ZrS₄ tetrahedron]", "S": "2 Cu at 2.31 Å, 1 Zn at 2.34 Å and 1 Zr at 2.44 Å"}, "shortest_distances_of_other_pairs_Å": {"Cu–Zn": 3.81, "Cu–Zr": 3.81, "Cu–Cu": 3.87, "Zn–Zr": 3.87}, "lowest_mixture_of_other_formulas": [{"formula": "Cu2ZrS3", "space_group": "C2/m", "share_of_atoms": 0.75, "formation_energy_eV_per_atom": -1.032, "structure_is_by_analogy": true}, {"formula": "ZnS", "space_group": "F-43m", "share_of_atoms": 0.25, "formation_energy_eV_per_atom": -0.982, "structure_is_from": "the Materials Project"}], "energy_above_that_mixture_meV_per_atom": 68}, "notes_on_the_results": {"notes": ["Through its 4 S, Cu shares corners with 4 Cu (Cu–S–Cu 114°), 4 Zn and 4 Zr. Through its 4 S, Zn shares corners with 8 Cu and 4 Zr. Through its 4 S, Zr shares corners with 8 Cu and 4 Zn.", "The formation energy is relative to fcc Cu, hcp Zn, ω-Zr (lower in r²SCAN than its usual form) and orthorhombic S₈.", "No moments survive from a start with parallel spins.", "The band gap is direct, at the zone-boundary point k = (0, 0, 1). Here k is in the reciprocal axes of the conventional cell."]}, "run_times": {"relaxation_and_ground_state": ["The learned potential PET-MAD, first guess at the structure, which DFT may not use (8 atoms): 16 s on 4 vCPUs (AMD EPYC).", "r²SCAN single point, 2 runs (8 atoms): 12 s (75 k-points, spin-polarised) and 20 s (245 k-points) on 4 vCPUs (AMD EPYC).", "r²SCAN relaxation (8 atoms, 75 k-points, 5 steps): 14 s on 4 vCPUs (AMD EPYC).", "r²SCAN single point with band energies, 2 runs (8 atoms, 75 k-points): 15 s (bands at 18 k-points) and 17 s (bands at 62 k-points) on 4 vCPUs (AMD EPYC).", "Together these used 6.3 vCPU-minutes."]}}